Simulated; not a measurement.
{"series": "O on As's site in different crystals", "what_changes": "the host, in order of its band gap", "about": "These values are gathered from the members' own records, and the series may have further members that aren't given here. A pair of members is compared in the methods that have both. The methods disagree on it if two put it in opposite orders, each by more than any stated margin, and it's otherwise too close to tell if one is within that margin. Signs are counted likewise. A percentage is null where the mean size is within the margin. Agreement between methods doesn't show that they're right.", "quantities": [{"quantity": "the donor level, at which it stops being positive, in eV below the conduction-band bottom", "methods_and_checks": ["Each member is one guest atom in a supercell at one k-point, corrected for the cell's size, and usually by a larger cell in r²SCAN, which in narrow gaps has four. With VASP its structures were searched for in PBEsol and relaxed in r²SCAN, with rVV10 where that is named. The hybrids HSE06 and DD-RSH-CAM, in our DFT code, start mainly from those and from each other's, and r²SCAN's levels are set against HSE06's band edges, so the three aren't independent. Spin–orbit coupling is left out. Where an element has several sites, members may be on different ones. A value that isn't settled is left out, and the members' own records have further doubts. On 104 measured levels r²SCAN was 14% of the gap off on average, which passed our mark. It missed on 3d metals on a site and in Ge. On 105 measured levels HSE06 was 13% of the gap off on average, which passed our mark. It missed on 3d metals on a site, on interstitials and in Ge. On 98 measured levels DD-RSH-CAM was 16% of the gap off on average, which passed our mark. It missed on 3d metals on a site, on interstitials, in Ge, on single acceptors, on interstitial hydrogen and on 3d metals. The tests of the method as it's run here weren't blind: the calculation, and our rules for which values count, were refined after results on those cases had been seen, though nothing was fitted to them. In earlier blind tests against measurement, all three passed our mark on hydrogen and missed it on single donors, and r²SCAN passed it on 3d metals and missed it on single acceptors. A level in the gap is never negative, so the tally of signs says nothing here."], "members": [{"member": "InAs (F-43m)", "note": "A hydrogen-like model gives it in each method.", "r²SCAN+rVV10": 0.0, "HSE06": 0.0, "DD-RSH-CAM": 0.0}, {"member": "In3AlAs4 (P-43m)", "note": "It is (+1/−1) in each method.", "r²SCAN+rVV10": 0.28, "HSE06": 0.25, "DD-RSH-CAM": 0.39}, {"member": "GaAs (F-43m)", "note": "It is (+1/−1) in each method.", "r²SCAN": 0.48, "HSE06": 0.42, "DD-RSH-CAM": 0.64}, {"member": "Al2SbAs (P-4m2)", "note": "It is (+1/−1) in each method.", "r²SCAN+rVV10": 0.59, "HSE06": 0.59, "DD-RSH-CAM": 0.67}, {"member": "Ga7AlAs8 (F-43m)", "note": "It is (+1/−1) in each method.", "r²SCAN": 0.59, "HSE06": 0.52, "DD-RSH-CAM": 0.76}, {"member": "Al4Sb3As (P-43m)", "note": "It is (+1/−1) in each method.", "r²SCAN+rVV10": 0.64, "HSE06": 0.64, "DD-RSH-CAM": 0.69}, {"member": "Ga3AlAs4 (P-43m)", "note": "It is (+1/−1) in each method.", "r²SCAN": 0.69, "HSE06": 0.65, "DD-RSH-CAM": 0.87}, {"member": "BAs (F-43m)", "r²SCAN": 1.46, "HSE06": 1.38, "DD-RSH-CAM": 1.37}, {"member": "Al8SbAs7 (F-43m)", "note": "It is (+1/−1) in each method.", "r²SCAN": 0.63, "HSE06": 0.66, "DD-RSH-CAM": 0.74}, {"member": "GaAlAs2 (P-4m2)", "note": "It is (+1/−1) in each method.", "r²SCAN": 0.77, "HSE06": 0.72, "DD-RSH-CAM": 0.9}, {"member": "AlAs (F-43m)", "note": "It isn't settled in r²SCAN.", "HSE06": 0.69, "DD-RSH-CAM": 0.81}, {"member": "InAl3As4 (P-43m)", "note": "It is (+1/−1) in each method.", "r²SCAN": 1.11, "HSE06": 1.09, "DD-RSH-CAM": 1.17}], "agreement": {"margin": 0.05, "all methods": {"on_each_member's_sign": {"agree": 11, "disagree": 0, "too_close_to_tell": 1}, "on_each_pair's_order": {"agree": 51, "disagree": 2, "too_close_to_tell": 13}}, "DD-RSH-CAM against HSE06": {"on_each_member's_sign": {"agree": 11, "disagree": 0, "too_close_to_tell": 1}, "on_each_pair's_order": {"agree": 51, "disagree": 2, "too_close_to_tell": 13}, "mean_difference": 0.117, "mean_absolute_difference_as_percent_of_the_mean_size": 18.7, "mean_absolute_difference_in_changes_between_members_as_percent_of_their_mean_size": 25.6}, "r²SCAN against HSE06": {"on_each_member's_sign": {"agree": 7, "disagree": 0}, "on_each_pair's_order": {"agree": 19, "disagree": 0, "too_close_to_tell": 2}, "mean_difference": 0.0414, "mean_absolute_difference_as_percent_of_the_mean_size": 6.4, "mean_absolute_difference_in_changes_between_members_as_percent_of_their_mean_size": 11.0}, "r²SCAN+rVV10 against HSE06": {"on_each_member's_sign": {"agree": 3, "disagree": 0, "too_close_to_tell": 1}, "on_each_pair's_order": {"agree": 5, "disagree": 0, "too_close_to_tell": 1}, "mean_difference": 0.0075, "mean_absolute_difference_as_percent_of_the_mean_size": 2.0, "mean_absolute_difference_in_changes_between_members_as_percent_of_their_mean_size": 4.0}}}, {"quantity": "the acceptor level, at which it turns negative, in eV above the valence-band top", "methods_and_checks": ["Each member is one guest atom in a supercell at one k-point, corrected for the cell's size, and usually by a larger cell in r²SCAN, which in narrow gaps has four. With VASP its structures were searched for in PBEsol and relaxed in r²SCAN, with rVV10 where that is named. The hybrids HSE06 and DD-RSH-CAM, in our DFT code, start mainly from those and from each other's, and r²SCAN's levels are set against HSE06's band edges, so the three aren't independent. Spin–orbit coupling is left out. Where an element has several sites, members may be on different ones. A value that isn't settled is left out, and the members' own records have further doubts. On 104 measured levels r²SCAN was 14% of the gap off on average, which passed our mark. It missed on 3d metals on a site and in Ge. On 105 measured levels HSE06 was 13% of the gap off on average, which passed our mark. It missed on 3d metals on a site, on interstitials and in Ge. On 98 measured levels DD-RSH-CAM was 16% of the gap off on average, which passed our mark. It missed on 3d metals on a site, on interstitials, in Ge, on single acceptors, on interstitial hydrogen and on 3d metals. The tests of the method as it's run here weren't blind: the calculation, and our rules for which values count, were refined after results on those cases had been seen, though nothing was fitted to them. In earlier blind tests against measurement, all three passed our mark on hydrogen and missed it on single donors, and r²SCAN passed it on 3d metals and missed it on single acceptors. A level in the gap is never negative, so the tally of signs says nothing here."], "members": [{"member": "InAs (F-43m)", "note": "None was found in each method."}, {"member": "In3AlAs4 (P-43m)", "note": "It is (+1/−1) in each method.", "r²SCAN+rVV10": 0.75, "HSE06": 0.79, "DD-RSH-CAM": 0.77}, {"member": "GaAs (F-43m)", "note": "It is (+1/−1) in each method.", "r²SCAN": 0.87, "HSE06": 0.94, "DD-RSH-CAM": 0.93}, {"member": "Al2SbAs (P-4m2)", "note": "It is (+1/−1) in each method.", "r²SCAN+rVV10": 0.74, "HSE06": 0.75, "DD-RSH-CAM": 0.75}, {"member": "Ga7AlAs8 (F-43m)", "note": "It is (+1/−1) in each method.", "r²SCAN": 0.89, "HSE06": 0.96, "DD-RSH-CAM": 0.94}, {"member": "Al4Sb3As (P-43m)", "note": "It is (+1/−1) in each method.", "r²SCAN+rVV10": 0.79, "HSE06": 0.79, "DD-RSH-CAM": 0.78}, {"member": "Ga3AlAs4 (P-43m)", "note": "It is (+1/−1) in each method.", "r²SCAN": 0.98, "HSE06": 1.02, "DD-RSH-CAM": 1.03}, {"member": "BAs (F-43m)", "r²SCAN": 1.12, "HSE06": 1.14, "DD-RSH-CAM": 1.17}, {"member": "Al8SbAs7 (F-43m)", "note": "It is (+1/−1) in each method.", "r²SCAN": 1.02, "HSE06": 1.01, "DD-RSH-CAM": 1.05}, {"member": "GaAlAs2 (P-4m2)", "note": "It is (+1/−1) in each method.", "r²SCAN": 1.08, "HSE06": 1.12, "DD-RSH-CAM": 1.11}, {"member": "AlAs (F-43m)", "note": "It isn't settled in r²SCAN.", "HSE06": 1.42, "DD-RSH-CAM": 1.47}, {"member": "InAl3As4 (P-43m)", "note": "It is (+1/−1) in each method.", "r²SCAN": 1.04, "HSE06": 1.06, "DD-RSH-CAM": 1.08}], "agreement": {"margin": 0.05, "all methods": {"on_each_member's_sign": {"agree": 11, "disagree": 0}, "on_each_pair's_order": {"agree": 45, "disagree": 0, "too_close_to_tell": 10}}, "DD-RSH-CAM against HSE06": {"on_each_member's_sign": {"agree": 11, "disagree": 0}, "on_each_pair's_order": {"agree": 45, "disagree": 0, "too_close_to_tell": 10}, "mean_difference": 0.00727, "mean_absolute_difference_as_percent_of_the_mean_size": 2.0, "mean_absolute_difference_in_changes_between_members_as_percent_of_their_mean_size": 13.1}, "r²SCAN against HSE06": {"on_each_member's_sign": {"agree": 7, "disagree": 0}, "on_each_pair's_order": {"agree": 14, "disagree": 0, "too_close_to_tell": 7}, "mean_difference": -0.0357, "mean_absolute_difference_as_percent_of_the_mean_size": 3.7, "mean_absolute_difference_in_changes_between_members_as_percent_of_their_mean_size": 37.1}, "r²SCAN+rVV10 against HSE06": {"on_each_member's_sign": {"agree": 3, "disagree": 0}, "on_each_pair's_order": {"agree": 0, "disagree": 0, "too_close_to_tell": 3}, "mean_difference": -0.0167, "mean_absolute_difference_as_percent_of_the_mean_size": 2.1, "mean_absolute_difference_in_changes_between_members_as_percent_of_their_mean_size": null}}}, {"quantity": "formation energy from the elements at 0 K, with the Fermi level in mid-gap, in eV", "methods_and_checks": ["The guest comes from its element at 0 K, and any atom that it replaces returns to its own, so no compound limits their chemical potentials. The Fermi level is in the middle of HSE06's gap, and each method has its own lowest charge there. The elements have r²SCAN's structures and magnetic orders in each method, but for weak moments and moves worth under 0.05 eV, and any change that r²SCAN found in a larger supercell is added in each. Unless it's noted otherwise, the r²SCAN and rev-vdW-DF2 values are VASP's, shifted by our DFT code's difference from it on single points in r²SCAN. The HSE06 value comes from the same code and supercells as its levels, with no dispersion forces. The rev-vdW-DF2 value comes from single points in VASP on r²SCAN's structures and spins, at each charge within 0.5 eV of the lowest in r²SCAN. HSE06's and rev-vdW-DF2's formation energies haven't been checked against measurements."], "members": [{"member": "InAs (F-43m)", "r²SCAN+rVV10": -0.92, "HSE06": -0.69, "rev-vdW-DF2": -1.28}, {"member": "In3AlAs4 (P-43m)", "r²SCAN+rVV10": -1.25, "HSE06": -0.95, "rev-vdW-DF2": -1.74}, {"member": "GaAs (F-43m)", "r²SCAN": -0.25, "HSE06": -0.15, "rev-vdW-DF2": -0.64}, {"member": "Al2SbAs (P-4m2)", "note": "The charge in mid-gap is +1 in r²SCAN+rVV10, +1 in HSE06, −1 in rev-vdW-DF2.", "r²SCAN+rVV10": -1.25, "HSE06": -0.97, "rev-vdW-DF2": -1.65}, {"member": "Ga7AlAs8 (F-43m)", "r²SCAN": -0.79, "HSE06": -0.68, "rev-vdW-DF2": -1.21}, {"member": "Al4Sb3As (P-43m)", "note": "The charge in mid-gap is +1 in r²SCAN+rVV10, +1 in HSE06, −1 in rev-vdW-DF2.", "r²SCAN+rVV10": -1.05, "HSE06": -0.76, "rev-vdW-DF2": -1.47}, {"member": "Ga3AlAs4 (P-43m)", "r²SCAN": -0.79, "HSE06": -0.67, "rev-vdW-DF2": -1.2}, {"member": "BAs (F-43m)", "r²SCAN": 0.81, "HSE06": 1.32, "rev-vdW-DF2": 0.62}, {"member": "Al8SbAs7 (F-43m)", "r²SCAN": -1.56, "HSE06": -1.34, "rev-vdW-DF2": -1.9}, {"member": "GaAlAs2 (P-4m2)", "note": "The charge in mid-gap is +1 in r²SCAN, +1 in HSE06, −1 in rev-vdW-DF2.", "r²SCAN": -1.49, "HSE06": -1.33, "rev-vdW-DF2": -1.73}, {"member": "AlAs (F-43m)", "HSE06": -1.21}, {"member": "InAl3As4 (P-43m)", "r²SCAN": -1.35, "HSE06": -1.11, "rev-vdW-DF2": -1.87}], "agreement": {"margin": 0.1, "all methods": {"on_each_member's_sign": {"agree": 11, "disagree": 0}, "on_each_pair's_order": {"agree": 43, "disagree": 1, "too_close_to_tell": 11}}, "rev-vdW-DF2 against HSE06": {"on_each_member's_sign": {"agree": 11, "disagree": 0}, "on_each_pair's_order": {"agree": 43, "disagree": 1, "too_close_to_tell": 11}, "mean_difference": -0.613, "mean_absolute_difference_as_percent_of_the_mean_size": 67.6, "mean_absolute_difference_in_changes_between_members_as_percent_of_their_mean_size": 20.0}, "r²SCAN against HSE06": {"on_each_member's_sign": {"agree": 7, "disagree": 0}, "on_each_pair's_order": {"agree": 19, "disagree": 0, "too_close_to_tell": 2}, "mean_difference": -0.209, "mean_absolute_difference_as_percent_of_the_mean_size": 22.1, "mean_absolute_difference_in_changes_between_members_as_percent_of_their_mean_size": 14.7}, "r²SCAN+rVV10 against HSE06": {"on_each_member's_sign": {"agree": 4, "disagree": 0}, "on_each_pair's_order": {"agree": 4, "disagree": 0, "too_close_to_tell": 2}, "mean_difference": -0.275, "mean_absolute_difference_as_percent_of_the_mean_size": 32.6, "mean_absolute_difference_in_changes_between_members_as_percent_of_their_mean_size": 21.4}}}]}